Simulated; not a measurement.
{"material": "Y(0001) on VSi-ended V₃Si(001) (A15 structure)", "family": "metal films on silicides and a germanide", "design": {"metal": "Y(0001)", "substrate": "V3Si(001):VSi"}, "interface": "Y(0001) on VSi-ended V₃Si(001) (A15 structure)", "metal_structure": "hcp", "model": "A clean film on a clean face, at 0 K. It is strained to a common cell with at least six of its atoms to a layer, and never to a smaller one or a multiple of that, even where the two lattices match, so it usually meets the face at many different sites. The work of adhesion is the work to part them, or twice the metal's surface energy if that is less. The contact angle follows from it by the Young–Dupré equation.", "method": "r²SCAN+rVV10 with PAW at 450 eV, in the DFT code. The learned potential PET-MAD searched for the face's reconstruction and the film's placing, and DFT relaxed the lowest that it found, with the ceramic's lower half held and the film's outer layers rigid. There is no dipole correction. Each material's crystal and surface energy, and an insulator's band edges, were calculated once beforehand, and aren't among this design's timed runs.", "check_against_measurements": {"summary": "No measurement of wetting was found for these crystals, so the values are unchecked. On insulating oxides and halides, the same method's changes were 0.73 J/m² off, against 0.84 for predicting none.", "properties": {}}, "warnings": ["This face's ending names its highest atoms, or an ionic crystal's highest cation, which needn't make up its whole outer plane."], "work_of_adhesion_J_per_m2": 2.42, "work_to_part_J_per_m2": 3.33, "work_to_part_before_sides_relax_J_per_m2": 3.54, "work_to_part_by_PET_MAD_J_per_m2": 2.93, "given_back_as_sides_relax_J_per_m2": {"film": 0.15, "ceramic": 0.06}, "contact_angle_degrees": 0, "metal_surface_energy_J_per_m2": 1.21, "ceramic_surface_energy_mean_of_both_faces_J_per_m2": 2.97, "first_layer_above_highest_ceramic_atom_angstrom": 2.28, "first_layer_to_nearest_ceramic_atom": {"Y–V": {"least_angstrom": 2.87, "mean_angstrom": 2.97, "film_atoms": 9, "film_atoms_near_the_least": 9, "near_means_within_angstrom": 0.35}, "Y–Si": {"least_angstrom": 2.92, "mean_angstrom": 3.11, "film_atoms": 9, "film_atoms_near_the_least": 8, "near_means_within_angstrom": 0.35}}, "in_the_top_angstrom_of_a_cell_of_the_bare_face": "1 Si and 3 V", "area_angstrom2": 109.0, "film_principal_strains": [0.0396, 0.0004], "angle_as_laid_between_film_shortest_in_plane_bond_and_face_shortest_repeat_degrees": 15.9, "k_mesh": [4, 2, 1], "crystals": ["V₃Si is indexed in Pm-3n, with a = 4.668 Å, as DFT relaxed it. It started from the Crystallography Open Database's entry 2300555, which PET-MAD relaxed first."], "structure_relaxed_by_PET_MAD": {"cell_angstrom": [[4.668, 4.668, 0.0], [-9.337, 14.005, 0.0], [0.0, 0.0, 30.096]], "elements": ["V", "V", "V", "V", "V", "V", "V", "V", "V", "V", "Si", "Si", "Si", "Si", "Si", "V", "V", "V", "V", "V", "V", "V", "V", "V", "V", "V", "V", "V", "V", "V", "Si", "Si", "Si", "Si", "Si", "V", "V", "V", "V", "V", "V", "V", "V", "V", "V", "V", "V", "V", "V", "V", "Si", "Si", "Si", "Si", "Si", "V", "V", "V", "V", "V", "V", "V", "V", "V", "V", "V", "V", "V", "V", "V", "Si", "Si", "Si", "Si", "Si", "V", "V", "V", "V", "V", "Y", "Y", "Y", "Y", "Y", "Y", "Y", "Y", "Y", "Y", "Y", "Y", "Y", "Y", "Y", "Y", "Y", "Y", "Y", "Y", "Y", "Y", "Y", "Y", "Y", "Y", "Y", "Y", "Y", "Y", "Y", "Y", "Y", "Y", "Y", "Y"], "positions_angstrom": [[-2.226, 5.79, 13.469], [-2.296, 10.583, 13.55], [-2.263, 15.152, 13.521], [-7.007, 15.192, 13.5], [2.384, 5.872, 13.515], [-2.373, 8.097, 13.53], [-2.426, 12.89, 13.448], [-7.045, 12.809, 13.5], [2.333, 3.484, 13.483], [-2.392, 3.539, 13.495], [-4.61, 9.389, 13.619], [-4.733, 13.998, 13.513], [4.67, 4.676, 13.752], [0.067, 4.672, 13.51], [-0.057, 9.28, 13.638], [0.004, 11.667, 12.633], [-4.669, 11.676, 12.505], [-4.665, 16.353, 12.58], [0.005, 2.323, 12.558], [0.016, 6.996, 12.508], [-3.497, 9.334, 11.282], [-3.495, 14.001, 11.231], [-8.192, 14.001, 11.316], [1.2, 4.667, 11.223], [1.155, 9.338, 11.268], [-1.162, 9.338, 11.288], [-5.819, 9.336, 11.265], [-5.858, 14.003, 11.225], [3.529, 4.671, 11.316], [-1.166, 4.674, 11.231], [-2.34, 7.004, 11.246], [-2.32, 11.664, 11.245], [-7.009, 11.663, 11.245], [2.338, 2.331, 11.24], [2.345, 7.008, 11.242], [-4.665, 7.004, 10.141], [-4.664, 11.671, 10.115], [-4.668, 16.341, 10.128], [0.007, 2.335, 10.126], [0.005, 7.005, 10.115], [-2.334, 5.836, 8.934], [-2.334, 10.504, 8.934], [-7.003, 10.504, 8.934], [-7.003, 15.172, 8.934], [2.334, 5.836, 8.934], [-2.334, 8.17, 8.934], [-2.334, 12.838, 8.934], [-7.003, 12.838, 8.934], [2.334, 3.501, 8.934], [-2.334, 3.501, 8.934], [-4.668, 9.337, 8.934], [-4.668, 14.005, 8.934], [0.0, 0.0, 8.934], [-0.0, 4.668, 8.934], [-0.0, 9.337, 8.934], [-0.0, 11.671, 7.685], [-4.668, 11.671, 7.685], [-4.668, 16.339, 7.685], [-0.0, 2.334, 7.685], [-0.0, 7.002, 7.685], [-3.548, 9.337, 6.643], [-3.548, 14.006, 6.643], [-8.217, 14.006, 6.643], [1.12, 4.669, 6.643], [1.12, 9.337, 6.643], [-1.12, 9.336, 6.643], [-5.788, 9.336, 6.643], [-5.788, 14.005, 6.643], [3.548, 4.668, 6.643], [-1.12, 4.668, 6.643], [-2.334, 7.002, 6.595], [-2.334, 11.671, 6.595], [-7.002, 11.671, 6.595], [2.334, 2.334, 6.595], [2.334, 7.002, 6.595], [-4.668, 7.002, 5.5], [-4.668, 11.671, 5.5], [-4.668, 16.339, 5.5], [0.0, 2.334, 5.5], [0.0, 7.002, 5.5], [-1.247, 12.959, 16.06], [-2.276, 9.272, 16.26], [1.224, 10.438, 16.066], [-4.08, 15.758, 15.748], [-4.792, 11.842, 15.587], [-6.557, 18.139, 16.256], [-2.712, 19.09, 16.278], [-9.132, 20.82, 15.587], [-5.198, 21.472, 15.681], [-1.749, 15.206, 18.834], [-2.836, 11.462, 18.935], [0.769, 12.492, 18.969], [-4.415, 17.691, 18.954], [-5.293, 14.09, 18.936], [-6.962, 20.359, 18.896], [-8.031, 16.618, 18.969], [-0.217, 8.862, 18.934], [-5.836, 23.942, 18.842], [-1.274, 13.015, 21.754], [-2.311, 9.384, 21.754], [1.32, 10.421, 21.754], [-3.867, 15.608, 21.754], [-4.905, 11.977, 21.754], [-6.461, 18.202, 21.754], [-2.83, 19.239, 21.754], [-9.054, 20.795, 21.754], [-5.424, 21.833, 21.754], [-1.792, 15.09, 24.596], [-2.83, 11.458, 24.596], [0.801, 12.496, 24.596], [-4.386, 17.683, 24.596], [-5.424, 14.052, 24.596], [-6.98, 20.277, 24.596], [-8.017, 16.646, 24.596], [-0.236, 8.865, 24.596], [-5.942, 23.908, 24.596]]}, "structure_relaxed_by_DFT": {"cell_angstrom": [[4.668, 4.668, 0.0], [-9.337, 14.005, 0.0], [0.0, 0.0, 30.096]], "elements": ["V", "V", "V", "V", "V", "V", "V", "V", "V", "V", "Si", "Si", "Si", "Si", "Si", "V", "V", "V", "V", "V", "V", "V", "V", "V", "V", "V", "V", "V", "V", "V", "Si", "Si", "Si", "Si", "Si", "V", "V", "V", "V", "V", "V", "V", "V", "V", "V", "V", "V", "V", "V", "V", "Si", "Si", "Si", "Si", "Si", "V", "V", "V", "V", "V", "V", "V", "V", "V", "V", "V", "V", "V", "V", "V", "Si", "Si", "Si", "Si", "Si", "V", "V", "V", "V", "V", "Y", "Y", "Y", "Y", "Y", "Y", "Y", "Y", "Y", "Y", "Y", "Y", "Y", "Y", "Y", "Y", "Y", "Y", "Y", "Y", "Y", "Y", "Y", "Y", "Y", "Y", "Y", "Y", "Y", "Y", "Y", "Y", "Y", "Y", "Y", "Y"], "positions_angstrom": [[-2.268, 5.813, 13.47], [-2.316, 10.57, 13.531], [-2.277, 15.196, 13.485], [-6.975, 15.187, 13.518], [2.349, 5.877, 13.493], [-2.342, 8.111, 13.527], [-2.367, 12.875, 13.456], [-6.993, 12.809, 13.484], [2.318, 3.494, 13.505], [-2.362, 3.499, 13.472], [-4.622, 9.38, 13.586], [-4.672, 13.986, 13.46], [4.674, 4.673, 13.683], [0.025, 4.684, 13.462], [-0.032, 9.286, 13.582], [0.008, 11.667, 12.641], [-4.655, 11.68, 12.482], [-4.667, 16.33, 12.564], [0.013, 2.345, 12.544], [0.006, 6.995, 12.488], [-3.49, 9.333, 11.27], [-3.485, 14.012, 11.209], [-8.168, 14.009, 11.293], [1.188, 4.663, 11.223], [1.17, 9.334, 11.253], [-1.171, 9.337, 11.272], [-5.829, 9.341, 11.257], [-5.846, 14.012, 11.226], [3.505, 4.666, 11.293], [-1.174, 4.664, 11.212], [-2.341, 7.002, 11.235], [-2.317, 11.668, 11.233], [-7.006, 11.674, 11.221], [2.34, 2.332, 11.245], [2.343, 7.001, 11.22], [-4.664, 7.004, 10.118], [-4.66, 11.672, 10.095], [-4.672, 16.346, 10.109], [0.01, 2.33, 10.109], [-0.001, 7.005, 10.095], [-2.334, 5.836, 8.934], [-2.334, 10.504, 8.934], [-7.003, 10.504, 8.934], [-7.003, 15.172, 8.934], [2.334, 5.836, 8.934], [-2.334, 8.17, 8.934], [-2.334, 12.838, 8.934], [-7.003, 12.838, 8.934], [2.334, 3.501, 8.934], [-2.334, 3.501, 8.934], [-4.668, 9.337, 8.934], [-4.668, 14.005, 8.934], [0.0, 0.0, 8.934], [0.0, 4.668, 8.934], [0.0, 9.337, 8.934], [-0.0, 11.671, 7.685], [-4.668, 11.671, 7.685], [-4.668, 16.339, 7.685], [-0.0, 2.334, 7.685], [-0.0, 7.002, 7.685], [-3.548, 9.337, 6.643], [-3.548, 14.006, 6.643], [-8.217, 14.006, 6.643], [1.12, 4.669, 6.643], [1.12, 9.337, 6.643], [-1.12, 9.336, 6.643], [-5.788, 9.336, 6.643], [-5.788, 14.005, 6.643], [3.548, 4.668, 6.643], [-1.12, 4.668, 6.643], [-2.334, 7.002, 6.595], [-2.334, 11.671, 6.595], [-7.002, 11.671, 6.595], [2.334, 2.334, 6.595], [2.334, 7.002, 6.595], [-4.668, 7.002, 5.5], [-4.668, 11.671, 5.5], [-4.668, 16.339, 5.5], [0.0, 2.334, 5.5], [0.0, 7.002, 5.5], [-1.294, 13.015, 16.117], [-2.321, 9.264, 16.284], [1.166, 10.425, 16.072], [-4.128, 15.736, 15.739], [-4.767, 11.868, 15.589], [-6.537, 18.142, 16.296], [-2.772, 19.024, 16.306], [-9.161, 20.817, 15.594], [-5.15, 21.506, 15.684], [-1.759, 15.241, 18.816], [-2.831, 11.499, 18.92], [0.781, 12.507, 18.954], [-4.407, 17.686, 18.964], [-5.293, 14.11, 18.892], [-6.965, 20.378, 18.858], [-8.048, 16.659, 18.958], [-0.21, 8.862, 18.918], [-5.846, 23.955, 18.814], [-1.277, 13.022, 21.72], [-2.315, 9.391, 21.72], [1.316, 10.428, 21.72], [-3.871, 15.616, 21.72], [-4.908, 11.985, 21.72], [-6.464, 18.209, 21.72], [-2.833, 19.247, 21.72], [-9.058, 20.803, 21.72], [-5.427, 21.84, 21.72], [-1.796, 15.097, 24.562], [-2.833, 11.466, 24.562], [0.798, 12.503, 24.562], [-4.39, 17.69, 24.562], [-5.427, 14.06, 24.562], [-6.983, 20.284, 24.562], [-8.02, 16.653, 24.562], [-0.24, 8.872, 24.562], [-5.946, 23.915, 24.562]]}, "work_of_adhesion_is_capped": "The calculated work to part is larger than the metal's own work of cohesion, so the work of adhesion is the latter. The work to part is the interface's, and a margin of under about 0.1 J/m² doesn't settle which would break first.", "run_times": ["search of a film's placings with PET-MAD (116 atoms): 63 s on 16 vCPUs (AMD EPYC).", "r²SCAN+rVV10 relaxation of a slab, 5 runs (36 to 116 atoms): 19 to 614 s each on 16 vCPUs (AMD EPYC, Intel Xeon)."]}